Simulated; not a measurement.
{"material": "amorphous Sc₂Zr₂O₇ on monolayer WSe₂", "family": "amorphous insulators on monolayer channels", "design": {"channel": "WSe2", "host": "Sc", "guest": "Zr", "share": 0.5, "nitrogen": 0}, "what": "one cell of amorphous Sc₂Zr₂O₇", "formula": "Sc18Zr18O63", "method": "Quenched from the melt with the learned potential PET-MAD, which also gave the vibrations, and relaxed with its cell in r²SCAN (our DFT code). The gap with vibrations is from one snapshot, so its difference from the gap at rest is noisy. A gap is at Γ. It passes over one filled level for every 20 anions, and up to as many empty ones that are spread over fewer than ten atoms. The optical permittivity is from r²SCAN in VASP.", "check_against_measurements": {"summary": "This method failed its check, against 20 barriers for holes by photoemission on MoS₂ and WS₂ of one or more layers. A change of insulator was 1.31 eV off (root mean square), where 0.5 was allowed and predicting no change gives 1.28. The values were 1.0 eV off, and the worst, one each of TiO₂ and ZnO, 2.5 eV. Three changes of channel on silica were 0.95 eV off, against 0.57. Six conduction edges by internal photoemission were from 0.4 eV too low to 1.4 eV too high. These figures are from before hydrogen was tethered to the anions in the melt. The channel's gap, which the barrier for electrons subtracts, is unchecked, as are the density, the permittivity and the bonds.", "properties": {}}, "caveats": ["By our own rule, a cell is partly crystallised if its cations' strongest Bragg peak is over half a perfect crystal's. Glassy ones have 0.15 to 0.4 of it, and some lie between.", "The hybrid's gaps of these glasses can miss those of real films by about 2 eV either way. Silica's is 9.9 eV against a measured 8.9 (Afanas'ev and Stesmans, 2000)."], "quench_ps": 14.1, "partly_crystallised": false, "density_g_cm3": 4.524, "optical_permittivity_zz": 4.349, "gap_ev": {"r2scan": 4.493, "hse06": 5.633, "dielectric_dependent_pbe0": 6.204, "dielectric_dependent_pbe0_with_vibrations": 5.986}, "cations": {"Sc": {"anions_around": 5.778, "median_bond_angstrom": 2.101}, "Zr": {"anions_around": 6.389, "median_bond_angstrom": 2.115}}, "largest_force_left_ev_angstrom": 0.03, "structure_from_learned_potential": {"lattice_angstrom": [[10.845, 0.0, 0.0], [0.0, 10.845, 0.0], [0.0, 0.0, 10.845]], "sites_fractional": [["O", 0.6591, 0.0426, 0.485], ["Sc", 0.5908, 0.9563, 0.7971], ["Sc", 0.1758, 0.8354, 0.8887], ["O", 0.1827, 0.8587, 0.2643], ["O", 0.8151, 0.727, 0.8849], ["O", 0.0247, 0.3318, 0.4926], ["O", 0.331, 0.2165, 0.0035], ["Sc", 0.131, 0.4266, 0.3773], ["O", 0.7489, 0.2769, 0.612], ["O", 0.1824, 0.0676, 0.4741], ["Zr", 0.3016, 0.9849, 0.6171], ["O", 0.3858, 0.1511, 0.6645], ["O", 0.0855, 0.7133, 0.0131], ["O", 0.5769, 0.2801, 0.9419], ["O", 0.3101, 0.5781, 0.6689], ["Sc", 0.0972, 0.9619, 0.132], ["O", 0.0768, 0.5577, 0.5343], ["O", 0.9252, 0.5269, 0.0431], ["Zr", 0.8738, 0.9036, 0.8336], ["O", 0.4311, 0.55, 0.3997], ["O", 0.5161, 0.3517, 0.6957], ["Sc", 0.7881, 0.905, 0.5166], ["O", 0.6553, 0.1465, 0.2163], ["O", 0.7426, 0.7329, 0.4746], ["Zr", 0.2973, 0.1608, 0.3586], ["O", 0.4255, 0.0598, 0.4614], ["O", 0.6142, 0.1376, 0.7492], ["O", 0.1055, 0.5395, 0.7975], ["Zr", 0.38, 0.042, 0.0684], ["Zr", 0.6573, 0.3324, 0.3117], ["Sc", 0.127, 0.7178, 0.6256], ["Zr", 0.5564, 0.1707, 0.5742], ["O", 0.4401, 0.5251, 0.0027], ["O", 0.9729, 0.7893, 0.5121], ["O", 0.5502, 0.6226, 0.6169], ["O", 0.2506, 0.9269, 0.0275], ["O", 0.1924, 0.1148, 0.1988], ["Sc", 0.5811, 0.6592, 0.4293], ["O", 0.2768, 0.3355, 0.281], ["O", 0.5205, 0.395, 0.1936], ["O", 0.387, 0.6838, 0.1806], ["Zr", 0.907, 0.2074, 0.5613], ["Sc", 0.3001, 0.745, 0.3403], ["O", 0.7522, 0.3945, 0.1455], ["Zr", 0.5513, 0.9732, 0.3209], ["Zr", 0.9196, 0.3306, 0.0643], ["Sc", 0.694, 0.3211, 0.7826], ["O", 0.7282, 0.9197, 0.3072], ["Zr", 0.1355, 0.4106, 0.6602], ["Zr", 0.0547, 0.1321, 0.8324], ["O", 0.2522, 0.8255, 0.7195], ["Sc", 0.7902, 0.5733, 0.1902], ["O", 0.1995, 0.0491, 0.77], ["O", 0.4825, 0.8104, 0.3798], ["Zr", 0.8918, 0.6213, 0.477], ["Zr", 0.4227, 0.4608, 0.5708], ["O", 0.8714, 0.1563, 0.121], ["O", 0.7339, 0.9875, 0.9291], ["O", 0.4254, 0.0979, 0.2411], ["O", 0.4641, 0.045, 0.9049], ["Zr", 0.7036, 0.6535, 0.7498], ["Sc", 0.0784, 0.5857, 0.1505], ["O", 0.2206, 0.4751, 0.068], ["Zr", 0.8276, 0.079, 0.2883], ["O", 0.3323, 0.7096, 0.9049], ["Sc", 0.0744, 0.9214, 0.409], ["O", 0.5075, 0.9011, 0.1212], ["Zr", 0.4214, 0.2286, 0.833], ["Sc", 0.2772, 0.5249, 0.8937], ["O", 0.4669, 0.9042, 0.6637], ["Sc", 0.1937, 0.285, 0.1102], ["Sc", 0.7082, 0.1468, 0.0177], ["Sc", 0.4145, 0.7328, 0.728], ["O", 0.8447, 0.5802, 0.6561], ["O", 0.6784, 0.5001, 0.8496], ["O", 0.9695, 0.9594, 0.2554], ["O", 0.2785, 0.3599, 0.794], ["Sc", 0.9727, 0.6313, 0.8889], ["O", 0.7124, 0.5203, 0.3599], ["O", 0.0692, 0.2537, 0.9778], ["Zr", 0.4923, 0.7311, 0.0338], ["O", 0.2638, 0.3706, 0.5225], ["O", 0.6419, 0.6337, 0.0976], ["O", 0.8139, 0.2469, 0.379], ["O", 0.5611, 0.7625, 0.8502], ["Sc", 0.6026, 0.449, 0.023], ["O", 0.2043, 0.5803, 0.2949], ["O", 0.7416, 0.8643, 0.6961], ["O", 0.0435, 0.377, 0.2064], ["O", 0.5268, 0.3103, 0.4479], ["O", 0.9441, 0.611, 0.2909], ["O", 0.8172, 0.2673, 0.9152], ["O", 0.0171, 0.9753, 0.9467], ["Zr", 0.369, 0.5, 0.1993], ["O", 0.0244, 0.7841, 0.7768], ["O", 0.92, 0.0567, 0.723], ["O", 0.2227, 0.8217, 0.498], ["O", 0.02, 0.2761, 0.7148], ["O", 0.9156, 0.0404, 0.468]]}, "structure_after_r2scan": {"lattice_angstrom": [[11.073, 0.153, -0.176], [0.153, 10.648, -0.264], [-0.176, -0.264, 10.78]], "sites_fractional": [["O", 0.6696, 0.0381, 0.4744], ["Sc", 0.586, 0.9487, 0.8018], ["Sc", 0.1691, 0.8285, 0.8928], ["O", 0.1834, 0.8632, 0.2627], ["O", 0.8185, 0.7177, 0.8945], ["O", 0.0428, 0.3232, 0.4839], ["O", 0.3357, 0.2283, 0.0077], ["Sc", 0.1356, 0.4336, 0.3762], ["O", 0.7487, 0.2734, 0.6124], ["O", 0.1893, 0.0673, 0.4707], ["Zr", 0.2962, 0.9849, 0.6203], ["O", 0.39, 0.1433, 0.6724], ["O", 0.0875, 0.7072, 0.012], ["O", 0.5855, 0.276, 0.9409], ["O", 0.3101, 0.5746, 0.6569], ["Sc", 0.0985, 0.9738, 0.1349], ["O", 0.0726, 0.5537, 0.5325], ["O", 0.9268, 0.5247, 0.0437], ["Zr", 0.8684, 0.8942, 0.8508], ["O", 0.4366, 0.5544, 0.3976], ["O", 0.5165, 0.3448, 0.695], ["Sc", 0.806, 0.9215, 0.5568], ["O", 0.656, 0.1627, 0.2129], ["O", 0.7435, 0.7598, 0.4726], ["Zr", 0.3003, 0.1698, 0.3682], ["O", 0.4294, 0.0614, 0.4624], ["O", 0.6215, 0.1225, 0.7431], ["O", 0.1098, 0.5332, 0.7914], ["Zr", 0.3767, 0.0497, 0.0687], ["Zr", 0.6589, 0.3374, 0.311], ["Sc", 0.1241, 0.7175, 0.6237], ["Zr", 0.5567, 0.1652, 0.5735], ["O", 0.4375, 0.5171, 0.9978], ["O", 0.9737, 0.7976, 0.5199], ["O", 0.5519, 0.6177, 0.6191], ["O", 0.2454, 0.9377, 0.0237], ["O", 0.1962, 0.1233, 0.2018], ["Sc", 0.5864, 0.6671, 0.438], ["O", 0.2832, 0.3432, 0.2775], ["O", 0.5276, 0.4038, 0.1929], ["O", 0.3818, 0.6834, 0.1785], ["Zr", 0.9071, 0.2232, 0.544], ["Sc", 0.3035, 0.7509, 0.3411], ["O", 0.7548, 0.3986, 0.1438], ["Zr", 0.5516, 0.9702, 0.3128], ["Zr", 0.9199, 0.3261, 0.0705], ["Sc", 0.6985, 0.3082, 0.785], ["O", 0.7176, 0.9231, 0.2599], ["Zr", 0.143, 0.3985, 0.654], ["Zr", 0.0333, 0.1304, 0.8252], ["O", 0.2458, 0.8288, 0.7254], ["Sc", 0.7917, 0.583, 0.1851], ["O", 0.1805, 0.063, 0.7555], ["O", 0.4855, 0.8126, 0.3767], ["Zr", 0.8826, 0.6322, 0.4742], ["Zr", 0.4304, 0.4585, 0.5633], ["O", 0.8737, 0.1544, 0.1289], ["O", 0.7279, 0.9812, 0.9398], ["O", 0.4272, 0.1058, 0.2446], ["O", 0.4633, 0.0482, 0.9073], ["Zr", 0.7004, 0.6465, 0.757], ["Sc", 0.0771, 0.5917, 0.1553], ["O", 0.2186, 0.4781, 0.0697], ["Zr", 0.823, 0.0686, 0.2875], ["O", 0.328, 0.707, 0.9053], ["Sc", 0.0744, 0.9218, 0.4088], ["O", 0.4964, 0.9013, 0.1206], ["Zr", 0.4243, 0.2321, 0.8371], ["Sc", 0.2727, 0.5222, 0.9001], ["O", 0.4586, 0.8931, 0.6655], ["Sc", 0.1938, 0.2892, 0.109], ["Sc", 0.7098, 0.1477, 0.0248], ["Sc", 0.4069, 0.7281, 0.7303], ["O", 0.8338, 0.5823, 0.647], ["O", 0.6845, 0.4918, 0.8531], ["O", 0.9698, 0.9554, 0.2523], ["O", 0.2805, 0.3575, 0.7913], ["Sc", 0.9755, 0.6194, 0.8861], ["O", 0.7209, 0.5349, 0.3619], ["O", 0.0665, 0.2487, 0.9789], ["Zr", 0.4834, 0.7277, 0.0343], ["O", 0.2754, 0.3547, 0.5148], ["O", 0.6374, 0.6366, 0.0973], ["O", 0.8191, 0.2552, 0.3751], ["O", 0.5549, 0.7552, 0.8546], ["Sc", 0.6029, 0.4509, 0.0236], ["O", 0.2057, 0.5881, 0.3001], ["O", 0.7336, 0.8511, 0.7114], ["O", 0.0484, 0.3838, 0.2081], ["O", 0.5356, 0.3107, 0.4474], ["O", 0.9421, 0.6233, 0.2904], ["O", 0.826, 0.2506, 0.9136], ["O", 0.0156, 0.9755, 0.9483], ["Zr", 0.3701, 0.4986, 0.2013], ["O", 0.019, 0.7734, 0.7797], ["O", 0.9038, 0.0301, 0.7204], ["O", 0.2188, 0.8198, 0.4994], ["O", 0.0137, 0.2783, 0.7087], ["O", 0.9187, 0.0449, 0.4674]]}, "run_times": ["r²SCAN and HSE06 on the channel in our DFT code, 2 runs (3 to 12 atoms): 24 to 45 s each on 16 vCPUs (AMD EPYC, Intel Xeon).", "melt, quench and vibrations of the glass with PET-MAD, 6 runs (99 atoms): 992 to 1,340 s each on 4 vCPUs (Intel Xeon).", "r²SCAN relaxation of the glass in our DFT code, 6 runs (99 atoms): 78 to 622 s each on 16 vCPUs (AMD EPYC, Intel Xeon).", "levels of the glass in our DFT code, once with HSE06 and twice with dielectric-dependent PBE0, 6 runs (99 atoms): 232 to 508 s each on 16 vCPUs (AMD EPYC, Intel Xeon).", "melt and quench of the film with PET-MAD, 16 runs (133 atoms): 1,274 to 2,651 s each on 4 vCPUs (AMD EPYC, Intel Xeon).", "relaxation of the sheet on the film with PET-MAD and D3, 16 runs (169 atoms): 392 to 756 s each on 4 vCPUs (AMD EPYC, Intel Xeon).", "r²SCAN+rVV10 relaxation of the stack in our DFT code, 16 runs (169 atoms): 79 to 287 s each on 16 vCPUs (AMD EPYC, Intel Xeon)."]}